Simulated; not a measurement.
{"formula": "CaRhPdGe2", "space_group": "I-4m2", "property": "Bader charges", "method": {"name": "r²SCAN, with Bader's analysis of the density", "program": "our DFT code", "known_error": "In our tests on over 100 crystals, our DFT code's and VASP's mean charges of an element differed by 0.01 e in the median, and by about 0.3 e at most, in perchlorates, where our DFT code's match a calculation with all the electrons."}, "notes": ["A Bader charge is not an oxidation state: in a salt it's usually smaller, and in an alloy it also counts how the atoms share the space.", "Our own script averages the atoms' charges, and gives any maximum of the density on a bond between two like atoms of a non-metal or metalloid to those atoms.", "Electrons between the atoms, as in an electride, count as an atom's unless the density has a maximum there."], "values": {"mean_charges_e": {"Ca": 1.44, "Rh": -0.61, "Pd": -0.57, "Ge": -0.13}, "mean_basin_volumes_Å3": {"Ca": 13.6, "Rh": 20.1, "Pd": 19.6, "Ge": 18.8}}, "structure": {"cell": {"a": 4.178, "c": 10.411}, "sites": [["Ca", "2a", 0, 0, 0], ["Rh", "2c", 0, 0.5, 0.25], ["Pd", "2d", 0, 0.5, 0.75], ["Ge", "4e", 0, 0, 0.3773]], "relaxed_in": "r²SCAN", "starting_structure": "a calculated one from the Alexandria database"}, "ground_state": {"method": "r²SCAN", "program": "our DFT code", "energy_above_hull_meV_per_atom": 31, "magnetic_order": "none"}, "run_times": {"this_property": ["Our DFT code, r²SCAN single point with Bader charges (5 atoms, 972 k-points): 21 s on 4 vCPUs (AMD EPYC)."]}}